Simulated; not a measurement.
{"formula": "Sr2CuAsP", "space_group": "Pmmn", "property": "orbital make-up of the electronic states", "method": {"name": "r²SCAN+rVV10, with Löwdin's projections of the states", "program": "our DFT code", "known_error": "In our tests on 61 crystals, our DFT code and VASP agreed within 0.05 eV on a centre and 1 point on a share nine times in ten, but another choice of orbitals often changes a share by 10 to 60% of itself, and typically moves a centre by 0.1 eV, or by 0.3 for an early metal's d and 0.7 for a metal's p."}, "notes": ["Our DFT code projects the states on free atoms' orbitals, made orthogonal by Löwdin's method, and our own script averages over energy, so counts and shares are approximate.", "A shell's centre is the mean energy of the middle 80% of its filled states, over all its element's atoms, and its marks are the means around their 10% and 90% points. Its count includes its share of the bonds, so a formally empty shell has one too.", "Energies are from the Fermi level, and states are counted down to −12 eV, or −17 for As 4s, As 4p and P 3p. A shell may have gaps between its marks, so its centre is a mean and needn't be a level. Weight in a distant band can pull a mark far out, and the centre too.", "Densities of states are of both spins, and are converged to about 5%, except beside narrow peaks and in dips. Those at the Fermi level are averaged over about 0.1 eV, so beside a steep edge they take in its tail.", "The rest of the states lies in shells that aren't named, such as most elements' outer s, or in no orbital, as between the atoms. Most metals' empty p shells aren't projected on, so their neighbours' counts and shares take in part of that weight.", "The empty d shell of Sr is projected on for the shares, and not for the counts.", "The d shell of Sr is wide enough to take in part of the neighbours' states, so its weight at the Fermi level can be too high."], "values": {"filled_shells": {"Cu 3d": {"electrons_per_atom": 9.7, "centre_eV": -2.98, "lower_mark_eV": -3.8, "upper_mark_eV": -1.6}, "As 4s": {"electrons_per_atom": 1.8, "centre_eV": -9.95, "lower_mark_eV": -10.3, "upper_mark_eV": -8.2}, "As 4p": {"electrons_per_atom": 4.6, "centre_eV": -1.64, "lower_mark_eV": -3.3, "upper_mark_eV": -0.5}, "P 3p": {"electrons_per_atom": 4.7, "centre_eV": -2.04, "lower_mark_eV": -4.2, "upper_mark_eV": -0.6}}, "states_at_the_fermi_level_per_eV_per_atom": 0.3, "mean_states_per_eV_per_atom_in_ranges_from_the_fermi_level": {"−1.5 to 0 eV": 0.83, "−0.3 to 0 eV": 0.36, "0 to 0.3 eV": 0.25, "0 to 1.5 eV": 0.14}, "shares_at_the_fermi_level_percent": {"As 4p": 37, "P 3p": 26, "Sr 4d": 17, "Cu 3d": 14, "As 4s": 1, "the rest": 4}, "states_at_the_fermi_level_per_eV_per_atom_of_its_element": {"Sr 4d": 0.13, "Cu 3d": 0.22, "As 4s": 0.008, "As 4p": 0.56, "P 3p": 0.39}}, "structure": {"origin_choice": 2, "cell": {"a": 4.006, "b": 8.297, "c": 7.528}, "sites": [["Sr", "4e", 0.25, 0.0175, 0.245], ["Cu", "2a", 0.25, 0.25, 0.5933], ["As", "2a", 0.25, 0.25, 0.9057], ["P", "2b", 0.25, 0.75, 0.5525]], "relaxed_in": "r²SCAN+rVV10", "starting_structure": "a calculated one from the Alexandria database"}, "ground_state": {"method": "r²SCAN+rVV10", "program": "our DFT code", "energy_above_hull_meV_per_atom": 69, "magnetic_order": "none"}, "notes_on_the_results": {"notes": ["Within 1.5 eV of the Fermi level the density of states, per eV and atom and averaged over about 0.1 eV, is highest (1.41) at −0.95 eV. It stays above half of that from −1.53 to −0.53 eV, which reaches beyond those 1.5 eV. Within 1.5 eV of the Fermi level it is lowest (0.007) at +1.25 eV."]}, "run_times": {"this_property": ["Our DFT code, r²SCAN+rVV10 single point with density of states, 2 runs (10 atoms, 225 k-points, 1,152-point k-mesh for the density of states): 27 to 28 s each on 16 vCPUs (AMD EPYC).", "Of these, the runs added for the analysis of the shells (methods run: r²SCAN+rVV10) used 7.5 vCPU-minutes.", "Of these, the runs added for the analysis of the Fermi level (methods run: r²SCAN+rVV10) used 7.2 vCPU-minutes.", "A calculation may also rest on runs that weren't added for it."]}}